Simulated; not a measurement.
{"material": "amorphous Er₀.₆Sc₀.₄O₁.₅ on InAlAs₂", "family": "amorphous insulators on silicon, germanium and other cubic channels", "design": {"channel": "InAlAs2", "host": "Er", "guest": "Sc", "share": 0.4, "nitrogen": 0}, "what": "one periodic stack of amorphous Er₀.₆Sc₀.₄O₁.₅ and InAlAs₂(001), with two interfaces", "formula": "Al24Er34In24Sc22As40O96", "method": "A stack is periodic, with two abrupt interfaces on InAlAs₂(001), and has no native oxide, interlayer, hydrogen or fixed charge. Both of the channel's faces end in Al and In. The insulator has just enough extra anions to take the electrons of the faces' cut bonds. The channel is an unstrained, ordered cell of eight atoms, and not a random alloy. The insulator was melted and quenched between the faces by the learned potential PET-MAD, with every mass set to 25 u, under restraints that keep the channel whole, its back bonds free of anions, the anions apart and the film unpolarised. Then r²SCAN relaxed it for up to about eight steps at one k-point, with the channel's inner planes held, and lined up the two sides by the potentials at their atoms. The insulator's edges are medians over 6 cells of the glass alone, which PET-MAD quenched and r²SCAN relaxed. They are from PBE0 with 1/ε∞ of exact exchange, in one snapshot of PET-MAD's zero-point and 300 K vibrations. The channel's edges are HSE06's at r²SCAN's lattice, with the valence edge raised as spin–orbit coupling raises r²SCAN's. The code is our DFT code, but for the channel's lattice and spin–orbit shift and the glass's ε∞, which are VASP's.", "check_against_measurements": {"summary": "This method failed its check, against internal photoemission from one group on 12 channels and photoemission from seven groups on silicon. Between channels, a change in the insulator's conduction edge over the channel's valence edge was 0.68 eV off (root mean square), where 0.5 was allowed and predicting no change gives 0.70. A change of insulator was 0.69 eV off for electrons, against 0.64, and 0.87 for holes, against 0.92. Without silica, both were about twice as far off as predicting no change. Against internal photoemission, the conduction edges of insulators other than silica lay 0.5 eV too low on silicon, on average, and 0.5 eV too high on germanium. Barriers for holes were 0.7 eV too high on average, and Al₂O₃'s and HfO₂'s on silicon 0.9 to 2.3 eV too high. Nine of the alloy channels weren't compared, SiGe among them. The channel's gap, which the barrier for electrons subtracts, is unchecked, as are the density, the permittivity and the bonds.", "properties": {}}, "known_limit": "Where our DFT code holds a lanthanide's 4f shell in the core, it uses pslibrary's PAW files with an added f projector. That projector was set by agreement with VASP, so a repeat in VASP isn't wholly independent.", "caveats": ["The potential feels no long-range field, and it sets where the ions near the interface end up, and so the interface's dipole. Melting eight pairs again in r²SCAN moved their mean barriers by up to 0.7 eV, and the standard errors leave that out.", "A stack has a gap if r²SCAN gives it over 0.3 eV at its one k-point. The others are averaged in, and the mean is unsound if they are the majority.", "The learned potential treated Er as Y. DFT has Er with its 4f shell in the core, so the edges leave out any 4f levels.", "By our own rule, a cell is partly crystallised if its cations' strongest Bragg peak is over half a perfect crystal's. Glassy ones have 0.15 to 0.4 of it, and some lie between.", "The hybrid's gaps of these glasses can miss those of real films by about 2 eV either way. Silica's is 9.9 eV against a measured 8.9 (Afanas'ev and Stesmans, 2000)."], "this_stack": {"electron_barrier_ev": 1.766, "hole_barrier_ev": 2.64, "r2scan_gap_at_one_k_point_ev": 1.73}, "mean_of_all_stacks": {"electron_barrier_ev": 1.791, "hole_barrier_ev": 2.616, "percent_with_a_gap": 100.0}, "partly_crystallised": false, "strongest_bragg_peak_of_the_cations": 0.31, "mean_atom_of_the_channel_faces": {"bonds_to_insulator_anions": 2.062, "bonds_to_insulator_cations": 0.188, "bonds_along_the_face": 0.0, "share_with_under_four_bonds": 0.062}, "largest_force_left_ev_angstrom": 0.034, "quench_ps": 13.8, "structure_from_learned_potential": {"lattice_angstrom": [[11.771, 0.0, 0.0], [0.0, 11.771, 0.0], [0.0, 0.0, 31.916]], "sites_fractional": [["Al", 0.0194, 0.0762, 0.4834], ["In", 0.2692, 0.2612, 0.45], ["Al", 0.0478, 0.5004, 0.4637], ["In", 0.2425, 0.7421, 0.4447], ["Al", 0.5329, 0.0038, 0.4553], ["In", 0.7246, 0.232, 0.4718], ["Al", 0.5199, 0.5574, 0.4745], ["In", 0.763, 0.7305, 0.4671], ["As", 0.1238, 0.3777, 0.4086], ["As", 0.4, 0.1198, 0.4118], ["As", 0.0987, 0.8845, 0.4153], ["As", 0.4077, 0.6323, 0.4122], ["As", 0.6003, 0.3795, 0.4263], ["As", 0.8876, 0.1353, 0.424], ["As", 0.6381, 0.8634, 0.4154], ["As", 0.9008, 0.6125, 0.42], ["Al", 0.9972, 0.2486, 0.3697], ["In", 0.2461, 0.9951, 0.369], ["Al", 0.0008, 0.7489, 0.3698], ["In", 0.2612, 0.5096, 0.3669], ["Al", 0.5067, 0.2582, 0.3699], ["In", 0.7625, 0.006, 0.3714], ["Al", 0.5119, 0.7587, 0.3667], ["In", 0.7474, 0.495, 0.3744], ["As", 0.1142, 0.125, 0.3227], ["As", 0.3858, 0.375, 0.3227], ["As", 0.1142, 0.625, 0.3227], ["As", 0.3858, 0.875, 0.3227], ["As", 0.6142, 0.125, 0.3227], ["As", 0.8858, 0.375, 0.3227], ["As", 0.6142, 0.625, 0.3227], ["As", 0.8858, 0.875, 0.3227], ["Al", 0.0, 0.0, 0.2766], ["In", 0.25, 0.25, 0.2766], ["Al", 0.0, 0.5, 0.2766], ["In", 0.25, 0.75, 0.2766], ["Al", 0.5, 0.0, 0.2766], ["In", 0.75, 0.25, 0.2766], ["Al", 0.5, 0.5, 0.2766], ["In", 0.75, 0.75, 0.2766], ["As", 0.1142, 0.375, 0.2305], ["As", 0.3858, 0.125, 0.2305], ["As", 0.1142, 0.875, 0.2305], ["As", 0.3858, 0.625, 0.2305], ["As", 0.6142, 0.375, 0.2305], ["As", 0.8858, 0.125, 0.2305], ["As", 0.6142, 0.875, 0.2305], ["As", 0.8858, 0.625, 0.2305], ["Al", 0.0, 0.25, 0.1844], ["In", 0.25, 0.0, 0.1844], ["Al", 0.0, 0.75, 0.1844], ["In", 0.25, 0.5, 0.1844], ["Al", 0.5, 0.25, 0.1844], ["In", 0.75, 0.0, 0.1844], ["Al", 0.5, 0.75, 0.1844], ["In", 0.75, 0.5, 0.1844], ["As", 0.1142, 0.125, 0.1383], ["As", 0.3858, 0.375, 0.1383], ["As", 0.1142, 0.625, 0.1383], ["As", 0.3858, 0.875, 0.1383], ["As", 0.6142, 0.125, 0.1383], ["As", 0.8858, 0.375, 0.1383], ["As", 0.6142, 0.625, 0.1383], ["As", 0.8858, 0.875, 0.1383], ["Al", 0.9973, 0.0032, 0.094], ["In", 0.2534, 0.2495, 0.0916], ["Al", 0.9974, 0.5042, 0.0933], ["In", 0.2511, 0.7492, 0.09], ["Al", 0.5017, 0.9984, 0.0903], ["In", 0.7486, 0.251, 0.0902], ["Al", 0.4955, 0.4999, 0.0905], ["In", 0.7487, 0.7526, 0.0922], ["As", 0.1075, 0.3749, 0.0489], ["As", 0.3953, 0.1321, 0.0426], ["As", 0.1158, 0.8899, 0.0479], ["As", 0.3758, 0.616, 0.041], ["As", 0.6085, 0.3737, 0.0431], ["As", 0.8874, 0.1215, 0.0449], ["As", 0.6095, 0.8672, 0.0434], ["As", 0.8978, 0.6384, 0.0469], ["Al", 0.0208, 0.2342, 0.0013], ["In", 0.2298, 0.0368, 0.0026], ["Al", 0.9952, 0.7858, 0.9983], ["In", 0.2399, 0.4734, 0.9947], ["Al", 0.4765, 0.2714, 0.9902], ["In", 0.7667, 0.9771, 0.0018], ["Al", 0.5109, 0.7248, 0.9949], ["In", 0.739, 0.5255, 0.0097], ["O", 0.3943, 0.9572, 0.6649], ["Er", 0.2423, 0.5725, 0.8529], ["O", 0.9325, 0.1338, 0.6154], ["Er", 0.8029, 0.8727, 0.9072], ["O", 0.2364, 0.9754, 0.8234], ["O", 0.1818, 0.1132, 0.564], ["O", 0.8178, 0.3338, 0.8006], ["O", 0.7742, 0.3073, 0.5279], ["O", 0.1654, 0.7736, 0.6718], ["Sc", 0.2525, 0.5206, 0.5232], ["O", 0.8592, 0.6878, 0.8972], ["Er", 0.0485, 0.7558, 0.5215], ["O", 0.6653, 0.6296, 0.5959], ["O", 0.6468, 0.0343, 0.687], ["Sc", 0.7127, 0.612, 0.9175], ["Sc", 0.0077, 0.499, 0.5766], ["O", 0.5837, 0.855, 0.5554], ["Sc", 0.2527, 0.7854, 0.943], ["O", 0.4221, 0.7946, 0.9599], ["Er", 0.5052, 0.8568, 0.6171], ["Sc", 0.9876, 0.3641, 0.8236], ["Er", 0.3098, 0.0151, 0.8851], ["O", 0.5353, 0.354, 0.7841], ["O", 0.4442, 0.9329, 0.4911], ["O", 0.8272, 0.5113, 0.9523], ["O", 0.9846, 0.0108, 0.7965], ["O", 0.1404, 0.6094, 0.557], ["O", 0.7234, 0.9798, 0.8536], ["O", 0.8447, 0.9242, 0.615], ["O", 0.3805, 0.3775, 0.9743], ["O", 0.3669, 0.8061, 0.7295], ["Er", 0.527, 0.4304, 0.7216], ["Sc", 0.8851, 0.2584, 0.5749], ["O", 0.8403, 0.4066, 0.6039], ["O", 0.721, 0.5609, 0.812], ["O", 0.6103, 0.4646, 0.6583], ["O", 0.5972, 0.7738, 0.6685], ["O", 0.3997, 0.1328, 0.538], ["Er", 0.0525, 0.1519, 0.6714], ["O", 0.1576, 0.4596, 0.9339], ["Er", 0.9857, 0.8487, 0.6557], ["O", 0.8793, 0.8517, 0.9754], ["O", 0.4094, 0.5964, 0.5095], ["O", 0.9565, 0.7512, 0.7165], ["Sc", 0.7986, 0.4758, 0.7556], ["O", 0.2711, 0.1965, 0.879], ["O", 0.2538, 0.8015, 0.5082], ["O", 0.2123, 0.0867, 0.7107], ["O", 0.0576, 0.8152, 0.5863], ["O", 0.6515, 0.6018, 0.4938], ["Er", 0.0261, 0.0078, 0.5772], ["Sc", 0.0926, 0.7303, 0.7546], ["O", 0.0788, 0.6577, 0.8691], ["Er", 0.8698, 0.9081, 0.7574], ["O", 0.538, 0.1958, 0.8374], ["O", 0.1614, 0.4194, 0.8216], ["O", 0.5087, 0.0021, 0.7739], ["O", 0.6114, 0.6274, 0.9732], ["Er", 0.1525, 0.3987, 0.7514], ["Er", 0.1299, 0.2747, 0.9146], ["Er", 0.9015, 0.6224, 0.8325], ["Er", 0.7281, 0.4838, 0.5511], ["O", 0.053, 0.4264, 0.5114], ["Sc", 0.5579, 0.1514, 0.6543], ["O", 0.0933, 0.7204, 0.964], ["O", 0.4829, 0.7769, 0.8179], ["O", 0.4019, 0.7132, 0.5894], ["Er", 0.491, 0.5499, 0.6063], ["Er", 0.8751, 0.0947, 0.8446], ["O", 0.3176, 0.4621, 0.5824], ["O", 0.9638, 0.2965, 0.9574], ["O", 0.6755, 0.8253, 0.7694], ["Sc", 0.5309, 0.0215, 0.5419], ["Sc", 0.2442, 0.915, 0.6945], ["Er", 0.5415, 0.8963, 0.7164], ["Er", 0.6553, 0.3679, 0.8362], ["Sc", 0.5919, 0.9191, 0.8188], ["O", 0.97, 0.7743, 0.7998], ["O", 0.2726, 0.2389, 0.7701], ["O", 0.8574, 0.8052, 0.5148], ["O", 0.094, 0.541, 0.6343], ["Er", 0.4106, 0.3055, 0.5613], ["O", 0.1546, 0.145, 0.479], ["O", 0.7051, 0.2098, 0.6342], ["Er", 0.084, 0.8532, 0.847], ["Er", 0.2156, 0.695, 0.612], ["O", 0.8842, 0.6893, 0.6409], ["O", 0.552, 0.4199, 0.5624], ["O", 0.862, 0.493, 0.6934], ["Er", 0.3703, 0.2836, 0.8272], ["Sc", 0.8569, 0.2256, 0.7498], ["O", 0.1487, 0.6069, 0.4743], ["O", 0.1658, 0.8877, 0.7524], ["Er", 0.7152, 0.626, 0.6662], ["O", 0.363, 0.2454, 0.6308], ["O", 0.6456, 0.7568, 0.8963], ["Sc", 0.3237, 0.8374, 0.7902], ["O", 0.6408, 0.4657, 0.8968], ["Er", 0.4676, 0.775, 0.89], ["O", 0.1525, 0.3018, 0.6874], ["Er", 0.4595, 0.4647, 0.9189], ["Sc", 0.4171, 0.7824, 0.5306], ["Sc", 0.3175, 0.2312, 0.7086], ["O", 0.1402, 0.1742, 0.9766], ["O", 0.889, 0.6001, 0.5516], ["O", 0.3572, 0.9228, 0.5688], ["O", 0.7172, 0.0124, 0.942], ["O", 0.9713, 0.1581, 0.528], ["Sc", 0.7729, 0.3497, 0.6633], ["O", 0.5377, 0.2292, 0.9442], ["Sc", 0.1189, 0.2619, 0.5329], ["Er", 0.8389, 0.347, 0.9146], ["O", 0.052, 0.3275, 0.5846], ["Er", 0.0054, 0.5828, 0.9259], ["O", 0.4582, 0.5919, 0.7511], ["O", 0.929, 0.4645, 0.8733], ["O", 0.3919, 0.4384, 0.8592], ["O", 0.6744, 0.5778, 0.7323], ["Er", 0.609, 0.1105, 0.8978], ["O", 0.2656, 0.82, 0.8828], ["O", 0.4902, 0.2215, 0.7092], ["O", 0.3411, 0.5865, 0.6564], ["O", 0.7713, 0.0957, 0.7744], ["O", 0.7459, 0.2277, 0.877], ["O", 0.2282, 0.7027, 0.7996], ["O", 0.4856, 0.9648, 0.8759], ["O", 0.2785, 0.3447, 0.5103], ["O", 0.8839, 0.2237, 0.688], ["Er", 0.7959, 0.7625, 0.5775], ["O", 0.0246, 0.253, 0.7697], ["O", 0.922, 0.9939, 0.6971], ["O", 0.957, 0.9491, 0.8802], ["O", 0.2431, 0.9549, 0.9463], ["Er", 0.2419, 0.4214, 0.6453], ["O", 0.6178, 0.0878, 0.4894], ["O", 0.0646, 0.9525, 0.5109], ["Er", 0.1472, 0.083, 0.776], ["Er", 0.5917, 0.1707, 0.766], ["O", 0.9919, 0.2392, 0.8692], ["O", 0.3625, 0.6205, 0.9082], ["Sc", 0.8036, 0.0647, 0.6535], ["O", 0.1467, 0.58, 0.725], ["O", 0.5265, 0.0533, 0.6044], ["Er", 0.3148, 0.0661, 0.6097], ["Sc", 0.3243, 0.6293, 0.7163], ["O", 0.9589, 0.5069, 0.7812], ["O", 0.1345, 0.9987, 0.6393], ["Sc", 0.9904, 0.5963, 0.6807], ["Er", 0.2649, 0.0013, 0.5115], ["O", 0.331, 0.4119, 0.7121], ["Sc", 0.6008, 0.6604, 0.7798], ["O", 0.717, 0.3295, 0.7273]]}, "structure_after_r2scan": {"lattice_angstrom": [[11.771, 0.0, 0.0], [0.0, 11.771, 0.0], [0.0, 0.0, 31.916]], "sites_fractional": [["Al", 0.0095, 0.0733, 0.4849], ["In", 0.2632, 0.256, 0.4531], ["Al", 0.0427, 0.5002, 0.4642], ["In", 0.2363, 0.7415, 0.4461], ["Al", 0.5197, 0.0035, 0.4565], ["In", 0.7145, 0.2298, 0.4728], ["Al", 0.5087, 0.5592, 0.4765], ["In", 0.7547, 0.7223, 0.4698], ["As", 0.1213, 0.3747, 0.4103], ["As", 0.3943, 0.1214, 0.4116], ["As", 0.0944, 0.8833, 0.4152], ["As", 0.4028, 0.6334, 0.4133], ["As", 0.595, 0.3779, 0.4261], ["As", 0.8814, 0.1361, 0.4248], ["As", 0.6314, 0.8614, 0.4181], ["As", 0.8951, 0.6117, 0.4203], ["Al", 0.9952, 0.2471, 0.3703], ["In", 0.2433, 0.993, 0.3695], ["Al", 0.9986, 0.7472, 0.37], ["In", 0.2586, 0.5066, 0.3681], ["Al", 0.5047, 0.257, 0.37], ["In", 0.7587, 0.0023, 0.373], ["Al", 0.5098, 0.7578, 0.3675], ["In", 0.7447, 0.4924, 0.375], ["As", 0.1142, 0.125, 0.3227], ["As", 0.3858, 0.375, 0.3227], ["As", 0.1142, 0.625, 0.3227], ["As", 0.3858, 0.875, 0.3227], ["As", 0.6142, 0.125, 0.3227], ["As", 0.8858, 0.375, 0.3227], ["As", 0.6142, 0.625, 0.3227], ["As", 0.8858, 0.875, 0.3227], ["Al", 0.0, 0.0, 0.2766], ["In", 0.25, 0.25, 0.2766], ["Al", 0.0, 0.5, 0.2766], ["In", 0.25, 0.75, 0.2766], ["Al", 0.5, 0.0, 0.2766], ["In", 0.75, 0.25, 0.2766], ["Al", 0.5, 0.5, 0.2766], ["In", 0.75, 0.75, 0.2766], ["As", 0.1142, 0.375, 0.2305], ["As", 0.3858, 0.125, 0.2305], ["As", 0.1142, 0.875, 0.2305], ["As", 0.3858, 0.625, 0.2305], ["As", 0.6142, 0.375, 0.2305], ["As", 0.8858, 0.125, 0.2305], ["As", 0.6142, 0.875, 0.2305], ["As", 0.8858, 0.625, 0.2305], ["Al", 0.0, 0.25, 0.1844], ["In", 0.25, 0.0, 0.1844], ["Al", 0.0, 0.75, 0.1844], ["In", 0.25, 0.5, 0.1844], ["Al", 0.5, 0.25, 0.1844], ["In", 0.75, 0.0, 0.1844], ["Al", 0.5, 0.75, 0.1844], ["In", 0.75, 0.5, 0.1844], ["As", 0.1142, 0.125, 0.1383], ["As", 0.3858, 0.375, 0.1383], ["As", 0.1142, 0.625, 0.1383], ["As", 0.3858, 0.875, 0.1383], ["As", 0.6142, 0.125, 0.1383], ["As", 0.8858, 0.375, 0.1383], ["As", 0.6142, 0.625, 0.1383], ["As", 0.8858, 0.875, 0.1383], ["Al", 0.9959, 0.0038, 0.0928], ["In", 0.2504, 0.2531, 0.0916], ["Al", 0.9959, 0.5055, 0.0925], ["In", 0.2493, 0.7505, 0.0898], ["Al", 0.4996, 0.9992, 0.09], ["In", 0.7474, 0.2519, 0.09], ["Al", 0.4943, 0.4988, 0.0898], ["In", 0.7453, 0.7553, 0.0919], ["As", 0.1049, 0.3769, 0.0469], ["As", 0.3917, 0.1351, 0.0427], ["As", 0.1111, 0.8875, 0.0456], ["As", 0.3708, 0.6136, 0.0405], ["As", 0.6051, 0.3711, 0.0417], ["As", 0.8844, 0.1228, 0.0431], ["As", 0.6032, 0.8663, 0.0423], ["As", 0.8914, 0.6374, 0.0461], ["Al", 0.0155, 0.2396, 0.999], ["In", 0.2216, 0.0463, 0.0035], ["Al", 0.9838, 0.7816, 0.9972], ["In", 0.2356, 0.4737, 0.991], ["Al", 0.4711, 0.2698, 0.9887], ["In", 0.7614, 0.9757, 0.0006], ["Al", 0.5043, 0.7204, 0.9942], ["In", 0.7325, 0.5254, 0.0079], ["O", 0.38, 0.9521, 0.6665], ["Er", 0.2262, 0.5562, 0.8575], ["O", 0.9181, 0.1273, 0.6173], ["Er", 0.7891, 0.8648, 0.9065], ["O", 0.2163, 0.9612, 0.8254], ["O", 0.1654, 0.1089, 0.5666], ["O", 0.8044, 0.3295, 0.8016], ["O", 0.7614, 0.3063, 0.5289], ["O", 0.1513, 0.7698, 0.6689], ["Sc", 0.2395, 0.5175, 0.525], ["O", 0.8463, 0.6821, 0.8973], ["Er", 0.0443, 0.7599, 0.5227], ["O", 0.6578, 0.6254, 0.5984], ["O", 0.6305, 0.0212, 0.6892], ["Sc", 0.6976, 0.6044, 0.9146], ["Sc", 0.0014, 0.4953, 0.577], ["O", 0.5536, 0.8538, 0.5554], ["Sc", 0.2389, 0.7955, 0.9489], ["O", 0.4105, 0.7848, 0.9593], ["Er", 0.4896, 0.8539, 0.6188], ["Sc", 0.9745, 0.3594, 0.8232], ["Er", 0.2957, 0.007, 0.8851], ["O", 0.5216, 0.3403, 0.7853], ["O", 0.4248, 0.9386, 0.4918], ["O", 0.8138, 0.5033, 0.9497], ["O", 0.9631, 0.018, 0.7934], ["O", 0.1299, 0.6131, 0.5591], ["O", 0.7111, 0.9724, 0.8543], ["O", 0.8265, 0.9161, 0.6194], ["O", 0.3748, 0.3755, 0.9721], ["O", 0.3528, 0.7942, 0.7304], ["Er", 0.5143, 0.4215, 0.7241], ["Sc", 0.87, 0.2532, 0.5766], ["O", 0.8174, 0.3956, 0.6067], ["O", 0.7124, 0.5615, 0.8124], ["O", 0.5908, 0.4645, 0.6606], ["O", 0.5781, 0.7638, 0.6697], ["O", 0.3814, 0.1317, 0.5429], ["Er", 0.0363, 0.1425, 0.674], ["O", 0.1534, 0.4617, 0.9276], ["Er", 0.9733, 0.8432, 0.6573], ["O", 0.8696, 0.8488, 0.9735], ["O", 0.3963, 0.5957, 0.5108], ["O", 0.9467, 0.7472, 0.7182], ["Sc", 0.7838, 0.4717, 0.7569], ["O", 0.2539, 0.1839, 0.8765], ["O", 0.2386, 0.8039, 0.5089], ["O", 0.1935, 0.0772, 0.7126], ["O", 0.0166, 0.8126, 0.5861], ["O", 0.6426, 0.5942, 0.496], ["Er", 0.0112, 0.0048, 0.5793], ["Sc", 0.0776, 0.7205, 0.7584], ["O", 0.0631, 0.6493, 0.8699], ["Er", 0.8589, 0.902, 0.7582], ["O", 0.5288, 0.1838, 0.8379], ["O", 0.1444, 0.4143, 0.8219], ["O", 0.4919, 0.9956, 0.7741], ["O", 0.6069, 0.6264, 0.9722], ["Er", 0.1424, 0.3885, 0.753], ["Er", 0.1206, 0.2736, 0.9118], ["Er", 0.8884, 0.6172, 0.8331], ["Er", 0.7138, 0.4774, 0.5546], ["O", 0.0536, 0.4284, 0.5126], ["Sc", 0.543, 0.1384, 0.6569], ["O", 0.0801, 0.7153, 0.9624], ["O", 0.4667, 0.7739, 0.8188], ["O", 0.3892, 0.7095, 0.5929], ["Er", 0.4821, 0.5482, 0.6095], ["Er", 0.8621, 0.0841, 0.8461], ["O", 0.3014, 0.4618, 0.5855], ["O", 0.9608, 0.3041, 0.9551], ["O", 0.6587, 0.8203, 0.769], ["Sc", 0.5139, 0.0216, 0.5432], ["Sc", 0.2298, 0.9062, 0.6951], ["Er", 0.5272, 0.8853, 0.7181], ["Er", 0.6438, 0.3476, 0.8367], ["Sc", 0.5764, 0.9141, 0.8196], ["O", 0.957, 0.7718, 0.8023], ["O", 0.2566, 0.228, 0.7719], ["O", 0.8534, 0.7915, 0.5167], ["O", 0.0855, 0.5307, 0.6365], ["Er", 0.3939, 0.3059, 0.5651], ["O", 0.1455, 0.1412, 0.4812], ["O", 0.6886, 0.1995, 0.6377], ["Er", 0.0757, 0.8337, 0.8515], ["Er", 0.2112, 0.6732, 0.6163], ["O", 0.8743, 0.681, 0.6436], ["O", 0.5358, 0.4186, 0.5659], ["O", 0.8458, 0.4886, 0.6947], ["Er", 0.3603, 0.266, 0.8273], ["Sc", 0.8428, 0.2175, 0.7521], ["O", 0.1413, 0.6081, 0.4755], ["O", 0.1522, 0.8778, 0.7531], ["Er", 0.6999, 0.6197, 0.6678], ["O", 0.3415, 0.2434, 0.6314], ["O", 0.6312, 0.7515, 0.8946], ["Sc", 0.3077, 0.8282, 0.7913], ["O", 0.6273, 0.4552, 0.8931], ["Er", 0.4521, 0.7681, 0.8902], ["O", 0.1393, 0.292, 0.6888], ["Er", 0.4507, 0.4507, 0.9152], ["Sc", 0.4007, 0.7823, 0.5339], ["Sc", 0.3009, 0.2206, 0.7106], ["O", 0.1332, 0.1784, 0.9735], ["O", 0.8742, 0.5843, 0.5547], ["O", 0.3351, 0.9191, 0.5712], ["O", 0.7089, 0.0062, 0.9406], ["O", 0.9582, 0.1534, 0.5292], ["Sc", 0.7583, 0.3412, 0.6656], ["O", 0.5283, 0.2245, 0.9422], ["Sc", 0.1067, 0.2562, 0.5347], ["Er", 0.8313, 0.3404, 0.9128], ["O", 0.0323, 0.3232, 0.5844], ["Er", 0.9901, 0.5762, 0.9256], ["O", 0.4451, 0.5784, 0.7544], ["O", 0.9164, 0.4609, 0.873], ["O", 0.3655, 0.4153, 0.8605], ["O", 0.658, 0.5716, 0.7333], ["Er", 0.5986, 0.1013, 0.8981], ["O", 0.2506, 0.8147, 0.8882], ["O", 0.4744, 0.2134, 0.7102], ["O", 0.3299, 0.5755, 0.659], ["O", 0.7497, 0.0912, 0.7754], ["O", 0.7348, 0.2173, 0.8773], ["O", 0.2111, 0.6971, 0.8047], ["O", 0.4704, 0.9603, 0.8766], ["O", 0.2702, 0.3405, 0.5133], ["O", 0.8701, 0.2162, 0.6902], ["Er", 0.8071, 0.7478, 0.5814], ["O", 0.0122, 0.2519, 0.77], ["O", 0.9104, 0.9866, 0.6988], ["O", 0.9431, 0.938, 0.8784], ["O", 0.2384, 0.9626, 0.9476], ["Er", 0.2325, 0.4115, 0.6487], ["O", 0.6043, 0.0875, 0.4908], ["O", 0.0538, 0.9505, 0.513], ["Er", 0.1326, 0.0717, 0.7777], ["Er", 0.5758, 0.1605, 0.7658], ["O", 0.9762, 0.2347, 0.8699], ["O", 0.3686, 0.6068, 0.9018], ["Sc", 0.7896, 0.0552, 0.6559], ["O", 0.1357, 0.5725, 0.7273], ["O", 0.5074, 0.0456, 0.6064], ["Er", 0.2998, 0.0625, 0.6108], ["Sc", 0.3134, 0.617, 0.7194], ["O", 0.9438, 0.5057, 0.7819], ["O", 0.1152, 0.9932, 0.6402], ["Sc", 0.9778, 0.5886, 0.6828], ["Er", 0.2502, 0.9991, 0.515], ["O", 0.3167, 0.4025, 0.7146], ["Sc", 0.5887, 0.6544, 0.7814], ["O", 0.701, 0.324, 0.7287]]}, "definitions": "The barrier for holes is the channel's valence edge less the insulator's, and that for electrons is the insulator's conduction edge less the channel's. By our own rule, the glass's valence edge passes over one filled level for every 20 anions, which in oxides usually puts it 0.2 to 0.7 eV under the highest, and with nitrogen can put it further. Its conduction edge passes over up to as many empty levels that are spread over fewer than ten atoms.", "run_times": ["r²SCAN and HSE06 on the channel's crystal in our DFT code (8 atoms): 322 s on 16 vCPUs (Intel Xeon).", "melt, quench and vibrations of the glass with PET-MAD, 6 runs (100 atoms): 1,440 to 1,552 s each on 4 vCPUs (AMD EPYC).", "r²SCAN relaxation of the glass in our DFT code, 6 runs (100 atoms): 125 to 453 s each on 16 vCPUs (AMD EPYC, Intel Xeon).", "levels of the glass in our DFT code, once with HSE06 and twice with dielectric-dependent PBE0, 6 runs (100 atoms): 222 to 669 s each on 16 vCPUs (AMD EPYC, Intel Xeon).", "melt and quench of the insulator on the channel with PET-MAD, 10 runs (240 atoms): 545 to 1,238 s each on 16 vCPUs (AMD EPYC, Intel Xeon).", "r²SCAN relaxation of the stack in our DFT code, 10 runs (240 atoms): 310 to 1,256 s each on 16 vCPUs (Intel Xeon)."]}